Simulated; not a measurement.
{"formula": "Ba2MgIn3", "space_group": "Cm", "property": "Bader charges", "method": {"name": "r²SCAN, with Bader's analysis of the density", "program": "our DFT code", "known_error": "In our tests on over 100 crystals, our DFT code's and VASP's mean charges of an element differed by 0.01 e in the median, and by about 0.3 e at most, in perchlorates, where our DFT code's match a calculation with all the electrons."}, "notes": ["Sites are numbered by element in the order of the structure's list, and are given only where an element's atoms differ by 0.05 e or more.", "A Bader charge is not an oxidation state: in a salt it's usually smaller, and in an alloy it also counts how the atoms share the space.", "Our own script averages the atoms' charges, and gives any maximum of the density on a bond between two like atoms of a non-metal or metalloid to those atoms.", "Electrons between the atoms, as in an electride, count as an atom's unless the density has a maximum there."], "values": {"mean_charges_e": {"Ba": 1.15, "Mg": 1.09, "In": -1.13}, "charges_of_unlike_sites_e": {"In1": -0.95, "In2": -0.97, "In3": -1.47}, "mean_basin_volumes_Å3": {"Ba": 31.1, "Mg": 13.3, "In": 41.0}}, "structure": {"cell": {"a": 12.278, "b": 5.233, "c": 8.648, "beta": 134.42}, "sites": [["Ba", "2a", 0, 0, 0], ["Ba", "2a", 0.0985, 0, 0.6012], ["Mg", "2a", 0.3827, 0, 0.2087], ["In", "2a", 0.3909, 0, 0.579], ["In", "2a", 0.7094, 0, 0.3938], ["In", "2a", 0.7124, 0, 0.0242]], "relaxed_in": "r²SCAN", "starting_structure": "a calculated one from the Alexandria database"}, "ground_state": {"method": "r²SCAN", "program": "our DFT code", "energy_above_hull_meV_per_atom": 5, "magnetic_order": "none"}, "run_times": {"this_property": ["Our DFT code, r²SCAN single point with Bader charges (6 atoms, 500 k-points): 45 s on 4 vCPUs (AMD EPYC)."]}}